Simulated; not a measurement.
{"formula": "Zr3ZnS", "space_group": "Cmcm", "property": "relaxed structure and formation energy", "method": {"name": "r²SCAN", "program": "dft", "known_error": "On compounds other than oxides and halides in our tests, it missed measured formation enthalpies by 0.06 eV per atom and volumes by 1.6% on average. Its competing phases and elements may have used one too. Put on one zero, their energies agreed within 0.13 meV per atom in nine of ten, but about one magnetic run in fifty ended in another state."}, "notes": ["A learned potential took the relaxation's first steps, and DFT finished it. No distortion of lower symmetry was looked for, except any that an order of spins or orbitals brings, so the crystal may be unstable against one.", "The hull is built from a list of measured and predicted phases of these elements, in the same method. Most of those were relaxed by a learned potential and then loosely by DFT, which in a few left the potential's cell as it was.", "In our tests the cohesive energies of 22 transition metals missed by 0.4 eV per atom on average, and a compound carries its elements' errors in proportion.", "The states at the Fermi level are averaged over about 0.1 eV.", "A label such as Zr1 counts that element's sites, in the structure's order.", "Our list of phases has no other structure of this formula, so none was compared."], "values": {"formation_energy_eV_per_atom": -0.879, "energy_above_hull_meV_per_atom": 8, "cohesive_energy_eV_per_atom": 5.18, "band_gap_eV": 0.0, "states_at_fermi_level_per_eV_per_atom": 0.86, "unenhanced_sommerfeld_coefficient_mJ_per_K2_per_mol_of_atoms": 2.02, "density_g_per_cm3": 6.26, "volume_Å3_per_atom": 19.7, "magnetic_order": "none", "dimensions_of_bonding": 3, "is_polar": false, "nearest_neighbours_Å": {"Zr–S": 2.47, "Zr–Zn": 2.76}, "neighbours": {"Zr1": "2 S at 2.47 Å (145° apart), 2 Zn at 2.76 Å and 10 Zr (4 at 3.50 and 6 at 3.58 Å)", "Zr2": "2 S at 2.53 Å (90° apart), 3 Zn (2 at 2.83 and 1 at 3.17 Å) and 10 Zr at 3.27 to 3.59 Å", "Zn": "8 Zr (2 at 2.76, 4 at 2.83 and 2 at 3.17 Å)", "S": "6 Zr (2 at 2.47 and 4 at 2.53 Å) [SZr₆ octahedron]"}, "shortest_distances_of_other_pairs_Å": {"Zn–Zn": 3.58}, "lowest_mixture_of_other_formulas": [{"formula": "Zr6ZnS2", "space_group": "Pnnm", "share_of_atoms": 0.6, "formation_energy_eV_per_atom": -0.921, "structure_is_by_analogy": true}, {"formula": "ZrZn", "space_group": "Pm-3m", "share_of_atoms": 0.267, "formation_energy_eV_per_atom": -0.322, "structure_is_from": "the Materials Project"}, {"formula": "ZrS", "space_group": "P-6m2", "share_of_atoms": 0.133, "formation_energy_eV_per_atom": -1.859, "structure_is_by_analogy": true}], "energy_above_that_mixture_meV_per_atom": 8}, "structure": {"cell": {"a": 3.58, "b": 11.689, "c": 9.414}, "sites": [["Zr", "4c", 0, 0.0637, 0.25], ["Zr", "8f", 0, 0.3553, 0.0637], ["Zn", "4c", 0, 0.7434, 0.25], ["S", "4a", 0, 0, 0]], "relaxed_in": "r²SCAN", "before_relaxation": {"source": "a calculated one from the Open Quantum Materials Database", "space_group": "Cmcm", "cell": {"a": 3.583, "b": 11.722, "c": 9.444}, "sites": [["Zr", "4c", 0, 0.0617, 0.25], ["Zr", "8f", 0, 0.3547, 0.0605], ["Zn", "4c", 0, 0.744, 0.25], ["S", "4a", 0, 0, 0]]}}, "notes_on_the_results": {"notes": ["The formation energy is relative to ω-Zr (lower in r²SCAN than its usual form), hcp Zn and orthorhombic S₈.", "No lower state came from starting with parallel or opposed spins."]}, "run_times": {"relaxation_and_ground_state": ["The learned potential PET-MAD, first guess at the structure, which DFT may not use (10 atoms): 13 s on 4 vCPUs (Intel Xeon).", "r²SCAN single point, 18 runs: from 7 s (10 atoms, 160 k-points, light settings) to 64 s (10 atoms, 160 k-points, spin-polarised, light settings) on 4 vCPUs, summing to 7.9 min.", "r²SCAN relaxation (10 atoms, 192 k-points, 8 steps): 25 s on 4 vCPUs (Intel Xeon 6975P-C).", "r²SCAN single point with band energies (10 atoms, 288 k-points, bands at 209 k-points): 21 s on 4 vCPUs (AMD EPYC 9R45).", "Together these used 36 vCPU-minutes."]}}